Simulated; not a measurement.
{"formula": "LaHfGe3", "space_group": "P6_3/mmc", "property": "optical response and colour of a metal", "method": {"name": "r²SCAN", "program": "dft", "known_error": "In our tests on 21 metals, its reflectance near 633 nm missed the measured one by 4 percentage points in the median, but by 19 to 28 in copper, TiN and AuAl₂, and in an earlier test by 38 in VN."}, "notes": ["The spectrum is that of independent particles, without local fields or spin–orbit coupling. The free electrons' damping isn't calculated, but taken as 0.1 eV. The transitions between bands are smeared by 0.1 eV, and their lifetimes, which would smooth peaks and dips, are left out.", "A reflectance is a flat surface's at normal incidence, and the colour is that of its mirror reflection in daylight. They and ε are means over polarisations. The film is free-standing and has that mean ε, and the sunlight is AM1.5G. The sphere is far smaller than the wavelength, and a value for a range is a mean over photon energy.", "r²SCAN misplaces the f levels of La, so the transitions from or to them are unreliable.", "The lowest plasmon is taken as the first energy at which ε₁ rises through zero with an ε₂ under 2, or under 5 if that zero is sharp. The strongest peak of energy loss can lie far higher. Over 8 eV ε₁ often grazes zero, so the plasmon can be many eV wide, and another zero could have counted. Its energy hasn't been tested against measurement."], "values": {"unscreened_plasma_energy_of_free_electrons_eV": 3.21, "least_unscreened_plasma_energy_over_polarisations_eV": 3.11, "polarisation_of_plasmon_and_onset": "none, as they are those of the mean ε", "lowest_plasmon_eV": 15.45, "interband_onset_eV": null, "reflectance_percent": {"450 nm": 51, "550 nm": 51, "633 nm": 52, "650 nm": 50}, "permittivity_at_633_nm": {"ε1": 8.9, "ε2": 23}, "interband_ε2": {"0.5 eV": 38, "0.75 eV": 23, "1 eV": 25, "1.25 eV": 37, "1.5 eV": 27, "2 eV": 23, "3 eV": 18, "5 eV": 11}, "colour_CIELAB": {"L*": 77, "a*": 0, "b*": 1, "C*": 1}, "sunlight_absorbed_by_an_opaque_piece_percent": 46, "daylight_through_a_10_nm_film_percent": 21, "width_of_hyperbolic_range_eV": 0.0, "absorption_of_a_small_sphere_in_water_um2_per_um3": {"400 to 700 nm": 12, "700 to 1350 nm": 4.3}, "mean_interband_ε2_from_800_to_2500_nm": 29}, "structure": {"cell": {"a": 6.416, "c": 6.141}, "sites": [["La", "2c", "1/3", "2/3", 0.25], ["Hf", "2a", 0, 0, 0], ["Ge", "6h", 0.7982, 0.5964, 0.25]], "relaxed_in": "r²SCAN", "starting_structure": "a calculated one from the Alexandria database"}, "ground_state": {"method": "r²SCAN", "program": "dft", "energy_above_hull_meV_per_atom": 0, "magnetic_order": "none"}, "notes_on_the_results": {"notes": ["The free electrons' plasma energy is 3.21 eV (3.3 across c and 3.1 along c). The mean ε₁ first rises through zero at 0.64 eV, but with an ε₂ of 33 that is too damped to count as a plasmon. The lowest zero that is sharp, or has little loss, is the plasmon at 15.45 eV.", "Up to 8 eV, the mean ε₂ of the transitions between bands has local peaks of 38 at 0.5 eV, 37 at 1.3 eV and 23 at 2.0 eV. It is already over 1 at 0.3 eV, the lowest energy that is looked at, so no onset is given. A clear window, in which it stays under 1 just above the plasmon, is looked for only where the plasmon lies under 5 eV.", "At 633 nm, depending on the polarisation, it reflects 50% across c and 55% along c, a contrast of 5 points.", "The absorption of a small sphere of it in water has no strong, clear peak between 0.5 and 5 eV, but rises to 51 μm² per μm³ by 5 eV. The sphere's plasmon needs ε₁ near −3.5 and a small ε₂.", "From 3.63 eV to 4.28 eV, ε₁ is negative for one polarisation and positive for another, and that is the widest of several such stretches. But to count as hyperbolic it has to be larger in size than ε₂ in both, and no such range is 0.05 eV wide. Within that stretch it comes nearest at 3.76 eV, where ε is 1.7 + 12i across c and −1.8 + 14i along c."]}, "run_times": {"this_property": ["r²SCAN single point with independent-particle optics (10 atoms, 7×7×7 k-mesh, 177 bands, k·p interpolation between the k-points): 1.8 min on 4 vCPUs (AMD EPYC)."]}}